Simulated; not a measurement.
{"property": "binding of a point defect to a dislocation", "host": "AlSb", "host_structure": "zinc-blende", "dislocation": "30° Shockley partial", "burgers_vector": "1/6⟨112⟩, 2.52 Å long", "line": "⟨110⟩", "glide_plane": "{111}", "core": "Al core", "form": "glide set, with its core atoms paired along the line", "defect": "Ga in place of Sb", "series": ["Substitutes for Sb, and its vacancy, at the 30° Shockley partial (Al core) in AlSb, by defect", "Ga in place of Sb at the dislocations of AlSb, by dislocation"], "definition": "The defect's energy in the perfect crystal less that at its best place found at the core, each over the same cell without it, so that a positive value means attraction. The defect is defined by the atoms added and removed, and may take any shape. The main value has the Fermi level at the middle of each method's own gap, and on each side the charge that HSE06 makes stable there, among those found. The cores' own bands keep their filling.", "cell": "A periodic cell of 576 atoms, 17.5 Å long along the line, has two straight dislocations of opposite sign, joined by a ribbon of intrinsic stacking fault. Each lies 21 Å from the nearest other, and the cell was strained to cancel its mean stress, except along the line. The two cores are chemically unlike, and can carry opposite charges, which shifts each one's electrostatic potential. One dislocation takes the defect.", "method": "Plane-wave PAW DFT in our DFT code, at 0 K, with no vibrations or spin–orbit coupling. Every run has a cutoff of 330 eV (the middle of its fade, and below the program's default for many elements), with our DFT code's larger frozen core for Sb, and Gaussian smearing of 0.01 eV. r²SCAN relaxed the structures, at its own lattice. The values in HSE06 and a dielectric-dependent r²SCAN hybrid (9.7% exact exchange, which is 1/ε∞ in r²SCAN) are single points on those. Each supercell's energy follows our DFT code's search for lower electronic states, magnetic ones included. The reference is a perfect supercell of 576 atoms with the same length along the line. Forces are under 0.02 eV/Å, at the k-point (¼, ¼, ¼). Charged cells have Kumagai and Oba's correction, with r²SCAN's static permittivity (a mean of 11.6), and the two cells are aligned by the potential at the atoms farthest from the cores. A charge counts only where our own test finds its carriers bound to the defect, and not spread through the cell or along a core. A carrier that only a hybrid's own relaxation would trap is missed.", "search": "At the core the learned potential PET-MAD made 68 relaxations, from unlike sites and from random leaps. At each charge of the main search another learned potential relaxed 48 starts. DFT relaxed 29 structures: the lowest of those and some sites picked for their strain or bonding, and at other charges its own lowest and some with a bond opened, and some for their likeness to the crystal's best. The perfect crystal was searched likewise, with 10 in DFT.", "known_errors": "This kind of calculation missed its small check against measurements. In Si, r²SCAN binds neutral O 44% and neutral B 90% more strongly than measured, and neutral Au 53% more weakly, though measurements average over sites. A weaker check of sites, mostly against images of nitride alloys, passed with 9 of 10: in eight cases in GaN, AlN and diamond (four from one experiment) r²SCAN puts the solute on the observed side of the core, as its size alone would, and in GaN it picks the dislocation that gathers more Al, but not the one that gathers more Mg. Binding energies in other hosts, and the charge levels, are unchecked. In 15 repeats, a cell with 1.8 times the atoms changed r²SCAN's binding by 0.025 eV (3%) on average, and by up to 0.08 eV (20%) for a charged dopant in GaAs. In 5, a longer line changed it by 0.016 eV (1%) on average. In 29 random cases, two searches from different seeds, one twice as wide and neither with exchanges of atoms, gave main values within 0.05 eV in 25. For a vacancy and an interstitial in SiC they differed by 0.6 and 0.7 eV (19 and 66%). In 6 cases the energy at some charge differed by over 0.1 eV, so the other charges and the levels are less sure. On 67 bindings in 14 semiconductors, r²SCAN in VASP differed by 0.024 eV (2%) on average, and at most by 0.18 eV (43%), for Cu in InP. That leaves out five in which VASP ended in another spin state, and those in which it gave no value. In 58 tests of r²SCAN, PBEsol and RPBE on small cells, these settings gave forces within 0.5% of those at 600 eV with the default cores.", "charge": {"at_the_core": 0, "in_the_perfect_crystal": -2}, "binding_energy_eV": {"HSE06": 0.38, "dielectric-dependent r²SCAN hybrid": 0.31}, "by_charge": {"+2": {"r²SCAN at the core": "4 Al at 2.52–2.73 Å, 0.0 μB, but not stable while the clean core is neutral, so the core itself may hold these carriers", "r²SCAN in the perfect crystal": "leaves holes in a band"}, "+1": {"r²SCAN at the core": "4 Al at 2.44–2.76 Å, 1.0 μB, but not stable while the clean core is neutral, so the core itself may hold these carriers", "r²SCAN in the perfect crystal": "4 Al at 2.59–2.62 Å, 3.0 μB"}, "0": {"r²SCAN at the core": "4 Al at 2.44–2.77 Å, 0.0 μB", "r²SCAN in the perfect crystal": "4 Al at 2.46–2.64 Å, 0.0 μB", "binding_eV": {"r²SCAN": 1.03, "HSE06": 1.11}}, "−1": {"r²SCAN at the core": "4 Al at 2.53–2.60 Å, 1.0 μB", "r²SCAN in the perfect crystal": "4 Al at 2.46–2.56 Å, 1.0 μB"}, "−2": {"r²SCAN at the core": "4 Al at 2.44–2.51 Å, 0.0 μB", "r²SCAN in the perfect crystal": "4 Al at 2.44 Å, 0.0 μB"}}, "charge_levels": {"about": "Transitions between the charges that count, in eV above the perfect crystal's valence edge, so with no shallow, hydrogen-like ones. HSE06 has only the charges that r²SCAN makes stable, or nearly so, in or near its gap, at the core or in the crystal. The core's are given only within the window in which the clean core stays neutral, as judged by the clean array's bands and by opening a bond to trap two carriers.", "r²SCAN": {"crystal's_gap": 1.52, "in_the_perfect_crystal": {"+1/0": 0.06, "0/−1": 0.18, "−1/−2": 0.58}, "window": [0.14, 1.0], "at_the_core": {"0/−2": 0.92}, "binding_eV_with_the_Fermi_level_at_the_window's_ends": [1.03, -0.06]}, "HSE06": {"crystal's_gap": 1.79, "in_the_perfect_crystal": {"+1/0": 0.15, "0/−1": 0.32, "−1/−2": 0.73}, "window": [0.28, 1.35], "at_the_core": {"0/−2": 1.1}, "binding_eV_with_the_Fermi_level_at_the_window's_ends": [1.11, -0.03]}}, "by_place": {"about": "r²SCAN's binding at each unlike place that it relaxed, with the charge 0 there and in the perfect crystal.", "columns": ["x from the core's middle (Å)", "y", "the clean site's volume (% over the crystal's)", "nearest atoms", "binding (eV)"], "rows": [[2.3, -0.7, 0.7, "4 Al at 2.44–2.77 Å", 1.03], [-2.1, -0.7, -0.1, "4 Al at 2.44–2.75 Å", 0.95], [2.3, -0.6, 9.5, "4 Al at 2.55–2.69 Å", 0.78], [-0.4, -3.7, 3.7, "4 Al at 2.54–2.81 Å", 0.37], [-1.0, 6.8, -2.4, "4 Al at 2.46–2.63 Å", 0.31], [-0.5, -4.1, 3.7, "4 Al at 2.43–2.49 Å", 0.24], [-0.2, -4.4, 3.7, "3 Al at 2.45–2.49 Å", 0.13], [9.4, -11.2, 0.0, "4 Al at 2.47–2.61 Å", 0.05, "between the dislocations"]]}, "structures_in_r²SCAN": {"about": "Of the main states. Atoms are given in Å from the guest, with z along the line, and at the core y normal to {111}. The crystal's nearest neighbours are 2.68 Å apart. A Löwdin charge depends on its basis, and suits only a comparison of the two places.", "clean_core": {"period_ang": 8.74, "in_8.74_ang_of_line": {"rings_of_3_4_5_or_7_atoms": {"5": 3}, "atoms_without_their_four_usual_neighbours": {"Al bonded to 1 Al and 3 Sb": 2}}, "shortest_and_longest_bonds_ang": {"Al–Sb": [2.63, 2.77], "Al–Al": [2.62, 2.62]}, "least_and_greatest_bond_angle_deg": [86, 129]}, "at_the_core": {"ang_from_the_core's_middle": 2.4, "side": "away from the extra half-plane (stretched)", "clean_site's_Voronoi_volume_percent_over_the_crystal's": 0.7, "clean_site's_neighbours": {"Al": 4}, "nearest_atoms": "4 Al at 2.44–2.77 Å", "ang_off_its_site": 0.55, "host_atoms_that_moved_over_0.3_bonds": 0, "Lowdin_charge_e": -0.48, "moment_added_to_the_cell_muB": 0.0, "atoms": ["Ga 0.00 0.00 0.00", "Al -2.01 1.19 0.73", "Al 1.46 0.94 -1.75", "Al -0.31 -2.48 -0.06", "Al 0.88 1.07 2.40", "Al -1.81 1.08 -2.31", "Sb 0.07 0.05 -3.94", "Sb 0.97 -3.43 2.17", "Sb 1.59 3.64 -1.44", "Sb 1.03 -3.55 -2.14", "Sb 3.51 0.11 2.48", "Sb 3.92 0.02 -1.86", "Sb -2.83 -3.47 -0.38", "Sb -2.15 3.81 1.03", "Sb -4.33 0.09 1.46", "Al 0.36 4.63 0.75", "Sb -0.14 0.15 4.77"]}, "in_the_perfect_crystal": {"nearest_atoms": "4 Al at 2.44 Å", "ang_off_its_site": 0.0, "host_atoms_that_moved_over_0.3_bonds": 0, "Lowdin_charge_e": -0.66, "moment_added_to_the_cell_muB": 0.0, "charge_correction_eV": 0.22, "atoms": ["Ga 0.00 0.00 0.00", "Al -1.15 0.81 -1.99", "Al -1.15 0.81 1.99", "Al 0.00 -2.44 0.00", "Al 2.30 0.81 0.00", "Sb -0.02 0.02 4.33", "Sb 2.53 3.52 0.00", "Sb -1.26 3.52 2.19", "Sb -1.26 3.52 -2.19", "Sb 3.77 0.02 2.15", "Sb -0.02 0.02 -4.34", "Sb -2.48 -3.56 0.00", "Sb -3.74 0.02 -2.19", "Sb 1.24 -3.56 2.15", "Sb -3.74 0.02 2.19", "Sb 1.24 -3.56 -2.15", "Sb 3.77 0.02 -2.15"]}}, "run_times": ["r²SCAN relaxation of the host alone in the dipole's cell, with a search for lower electronic states, in our DFT code (576 atoms): 37 s on one H100.", "a search of a defect's sites and shapes, with the learned potential PET-MAD, 2 runs (576 atoms): 144 to 170 s each on 16 vCPUs (Intel Xeon).", "r²SCAN relaxation of the defect in the dipole's cell, with a search for lower electronic states, in our DFT code, 29 runs (576 atoms): 37 to 104 s each on one H100.", "relaxations with a learned potential, and not DFT, 10 runs (576 atoms): 3 to 12 s each on one shared H100.", "r²SCAN relaxation of the host after the guest has left, in the dipole's cell, with a search for lower electronic states, in our DFT code, 3 runs (576 atoms): 37 to 65 s each on one H100.", "HSE06 single point of the defect in the dipole's cell, with a search for lower electronic states, in our DFT code, 3 runs (576 atoms): 64 to 67 s each on one H100.", "HSE06 single point of the host alone in the dipole's cell, with a search for lower electronic states, in our DFT code (576 atoms): 66 s on one H100.", "r²SCAN relaxation of carriers that the clean core traps, in the dipole's cell, with a search for lower electronic states, in our DFT code, 2 runs (576 atoms): 34 to 206 s each on one H100.", "HSE06 single point of carriers that the clean core traps, in the dipole's cell, with a search for lower electronic states, in our DFT code (576 atoms): 61 s on one H100.", "dielectric-dependent r²SCAN hybrid single point of the defect in the dipole's cell, with a search for lower electronic states, in our DFT code (576 atoms): 93 s on one H100.", "dielectric-dependent r²SCAN hybrid single point of the host alone in the dipole's cell, with a search for lower electronic states, in our DFT code (576 atoms): 89 s on one H100.", "r²SCAN relaxation of the host alone in the perfect supercell, with a search for lower electronic states, in our DFT code (576 atoms): 31 s on one H100.", "r²SCAN relaxation of the defect in the perfect supercell, with a search for lower electronic states, in our DFT code, 10 runs (576 atoms): 37 to 130 s each on one H100.", "HSE06 single point of the defect in the perfect supercell, with a search for lower electronic states, in our DFT code, 4 runs (576 atoms): 65 to 78 s each on one H100.", "HSE06 single point of the host alone in the perfect supercell, with a search for lower electronic states, in our DFT code (576 atoms): 67 s on one H100.", "dielectric-dependent r²SCAN hybrid single point of the defect in the perfect supercell, with a search for lower electronic states, in our DFT code (576 atoms): 116 s on one H100.", "dielectric-dependent r²SCAN hybrid single point of the host alone in the perfect supercell, with a search for lower electronic states, in our DFT code (576 atoms): 93 s on one H100."]}